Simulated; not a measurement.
{"formula": "Y6Bi2AsTe3", "space_group": "C2/m", "property": "electric field gradients and quadrupole couplings", "method": {"name": "r²SCAN+rVV10", "program": "dft", "known_error": "In our tests on 74 crystals, 83 quadrupole couplings of various elements lay typically 10% from the measured ones, and within 25% four times in five, though small ones can be far off."}, "notes": ["The gradients are for atoms at rest. Vzz is the tensor's principal value of largest size. A coupling is the size of eQVzz/h, for the isotope's tabulated quadrupole moment Q (Stone, IAEA, INDC(NDS)-0833, 2021, and for Bi arXiv:2503.19488). A site's number counts its element's sites in the structure's order. The gradients are calculated with harder PAW data than usual, which can change the gradients at elements other than Bi by about a tenth.", "Spin–orbit coupling is left out, which can move the gradients at and beside Bi and Te. In our tests it moved some heavy elements' by next to nothing, and Bi's in Bi₂Se₃ by over half."], "caution": "Some of these results are doubtful; see the notes after them.", "values": {"sites": {"Y1": {"Vzz_1e21_V_per_m2": 0.59, "asymmetry": 0.71}, "Y2": {"Vzz_1e21_V_per_m2": 0.46, "asymmetry": 0.05}, "Y3": {"Vzz_1e21_V_per_m2": 0.51, "asymmetry": 0.73}, "Bi": {"Vzz_1e21_V_per_m2": 4.78, "asymmetry": 0.69, "Vzz_axis": "at 75° to its shortest bond (to Y)", "isotope": "209Bi", "quadrupole_coupling_size_MHz": 48.8, "highest_NQR_line_MHz": 7.8}, "As": {"Vzz_1e21_V_per_m2": -2.61, "asymmetry": 0.09, "isotope": "75As", "quadrupole_coupling_size_MHz": 19.7, "highest_NQR_line_MHz": 9.84}, "Te1": {"Vzz_1e21_V_per_m2": -5.56, "asymmetry": 0.71}, "Te2": {"Vzz_1e21_V_per_m2": 3.18, "asymmetry": 0.58}}}, "structure": {"cell": {"a": 19.005, "b": 4.32, "c": 8.717, "beta": 103.19}, "sites": [["Y", "4i", 0.1523, 0, 0.0772], ["Y", "4i", 0.1649, 0, 0.5814], ["Y", "4i", 0.4992, 0, 0.221], ["Bi", "4i", 0.333, 0, 0.6666], ["As", "2a", 0, 0, 0], ["Te", "2c", 0, 0, 0.5], ["Te", "4i", 0.3293, 0, 0.1635]], "relaxed_in": "r²SCAN+rVV10", "starting_structure": "a calculated one from the Alexandria database"}, "ground_state": {"method": "r²SCAN+rVV10", "program": "dft", "energy_above_hull_meV_per_atom": 18, "magnetic_order": "none"}, "notes_on_the_results": {"notes": ["By Löwdin's projections, Bi's p orbital along the axis of Vzz holds 1.33 electrons, and the two across it 1.32 each on average. These counts move charge from anions to cations, so they compare only between sites with like neighbours, and to about 0.03 electron. In our tests an imbalance of under 0.2 electron followed the gradient poorly.", "At Y1, Y2, Y3, As, Te1 and Te2, a coarser mesh of k-points may change the gradient by up to a quarter, or by 0.04 × 10²¹ V/m² where it is small."]}, "run_times": {"this_property": ["r²SCAN+rVV10 single point with electric field gradients, 2 runs (12 atoms, 800 eV cutoff): 49 s (288 k-points) and 1.7 min (648 k-points) on 16 vCPUs (AMD EPYC).", "r²SCAN+rVV10 single point (12 atoms, 288 k-points): 27 s on 16 vCPUs (AMD EPYC).", "Together these used 47 vCPU-minutes."]}}